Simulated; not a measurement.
{"formula": "CuWO3F2", "space_group": "P2_1/m", "property": "electric field gradients and quadrupole couplings", "method": {"name": "r²SCAN", "program": "dft", "known_error": "In our tests on 74 crystals, none a known magnet or with a U, 83 quadrupole couplings lay typically 10% from the measured ones, but small ones can be far off, and in four salts with nearly degenerate d orbitals Fe's Mössbauer splittings were mostly 1.6 to 3 times too large."}, "notes": ["The gradients are for atoms at rest. Vzz is the tensor's principal value of largest size. A coupling is the size of eQVzz/h, for the isotope's tabulated quadrupole moment Q (Stone, IAEA, INDC(NDS)-0833, 2021). A site's number counts its element's sites in the structure's order.", "Spin–orbit coupling is left out, which can move the gradients at and beside W. In our tests it moved some heavy elements' by next to nothing, and Bi's in Bi₂Se₃ by over half.", "We haven't compared a gradient at W with measurement, so the known error doesn't cover it.", "The gradients are those of the magnetic state, whose order, uneven filling of the orbitals or slight distortion can give a site a gradient or an asymmetry that the structure's symmetry forbids. Where it makes a site's atoms differ, the largest is given. An NQR line leaves out the hyperfine field of that order, which would split it.", "The remaining notes are on the crystal's structure and ground state.", "r²SCAN can choose the wrong magnetic order, or give one to a crystal that really has none."], "caution": "Some of these results are doubtful; see the notes after them.", "structure": {"cell": {"a": 3.69, "b": 9.606, "c": 5.219, "beta": 106.03}, "sites": [["Cu", "2a", 0, 0, 0], ["W", "2e", 0.2136, 0.25, 0.5305], ["O", "2e", 0.7441, 0.25, 0.6144], ["O", "4f", 0.1244, 0.1094, 0.3081], ["F", "4f", 0.3414, 0.1105, 0.8558]], "relaxed_in": "r²SCAN", "starting_structure": "a calculated one from the Materials Project"}, "values": {"sites": {"Cu": {"Vzz_1e21_V_per_m2": -15.0, "asymmetry": 0.12, "Vzz_axis": "at 90° to its shortest bond (to O)", "isotope": "63Cu", "quadrupole_coupling_size_MHz": 80.0, "highest_NQR_line_MHz": 40.1}, "W": {"Vzz_1e21_V_per_m2": -16.2, "asymmetry": 0.76}, "O1": {"Vzz_1e21_V_per_m2": 6.23, "asymmetry": 0.08, "isotope": "17O", "quadrupole_coupling_size_MHz": 3.86, "highest_NQR_line_MHz": 1.16}, "O2": {"Vzz_1e21_V_per_m2": 3.42, "asymmetry": 0.83, "isotope": "17O", "quadrupole_coupling_size_MHz": 2.12, "highest_NQR_line_MHz": 0.576}, "F": {"Vzz_1e21_V_per_m2": 10.0, "asymmetry": 0.66}}}, "ground_state": {"method": "r²SCAN", "program": "dft", "energy_above_hull_meV_per_atom": 0, "magnetic_order": "antiferromagnetic"}, "notes_on_the_results": {"notes": ["By Löwdin's projections, Cu's d orbitals hold 9.18 electrons, and dxy + dx²−y² − (dxz + dyz)/2 − dz² is −0.69, with z along the axis of Vzz. These counts move charge from anions to cations, so they compare only between sites with like neighbours, and to about 0.03 electron. A positive imbalance makes Vzz more positive, but uneven p orbitals, which aren't counted, often outweigh it.", "Where the asymmetry is near 1, Vzz's sign and axis say little.", "The remaining notes are on the crystal's structure and ground state.", "Without a U, the gap in r²SCAN of a compound with moments on an open d shell can be several times too narrow."]}, "run_times": {"this_property": ["r²SCAN single point with electric field gradients (28 atoms, 108 k-points, spin-polarised): 75 s on 16 vCPUs (AMD EPYC).", "r²SCAN single point (28 atoms, 108 k-points, spin-polarised): 36 s on 16 vCPUs (AMD EPYC).", "Together these used 30 vCPU-minutes."]}}